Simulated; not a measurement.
{"formula": "La3Pd2PtIn3", "space_group": "P-62m", "property": "plasma frequency and Fermi velocity", "method": {"name": "r²SCAN", "program": "The DFT code and BoltzTraP2 26.3.1", "known_error": "In our tests on 28 metals, its plasma frequencies missed the measured ones by 13% in the median and were mostly too high, most of all in the magnets Fe and FeSn, at 1.7 and 2.6 times the measured."}, "notes": ["BoltzTraP2 interpolated the bands from 108 irreducible k-points. The sums over the Fermi surface are at 300 K, without spin–orbit coupling. The plasma frequency is Drude's, unscreened. All electrons are taken to have one mean free path λ, which isn't calculated. Correlations that make electrons heavier are left out."], "structure": {"cell": {"a": 7.762, "c": 4.168}, "sites": [["La", "3f", 0.4106, 0, 0], ["Pd", "2d", "1/3", "2/3", 0.5], ["Pt", "1a", 0, 0, 0], ["In", "3g", 0.7534, 0, 0.5]], "relaxed_in": "r²SCAN", "starting_structure": "a calculated one from the Open Quantum Materials Database"}, "values": {"plasma_frequency_eV": 3.11, "rms_fermi_velocity_1e5_m_per_s": 3.02, "resistivity_times_mean_free_path_1e-16_ohm_m2": 18.7, "lowest_plasma_frequency_eV": 2.77, "highest_plasma_frequency_eV": 3.7, "resistivity_times_mean_free_path_along_best_axis_1e-16_ohm_m2": 12.1, "resistivity_times_mean_free_path_along_worst_axis_1e-16_ohm_m2": 25.7}, "ground_state": {"method": "r²SCAN", "program": "dft", "energy_above_hull_meV_per_atom": 24, "magnetic_order": "none"}, "notes_on_the_results": {"notes": ["The plasma frequency is 2.77 eV in the ab plane and 3.70 along c, with a root mean square of 3.11. On their own k-mesh, these sums have 0.98 states per eV and atom at the Fermi level.", "The resistivity times λ is 25.7 × 10⁻¹⁶ Ω m² in the ab plane and 12.1 along c, with a harmonic mean of 18.7."]}, "run_times": {"this_property": ["r²SCAN single point with band energies (9 atoms, 250 k-points, bands at 42 k-points): 26 s on 4 vCPUs (AMD EPYC).", "r²SCAN single point with band energies, 2 runs (9 atoms, 250 k-points): 14 s (bands at 108 k-points) and 28 s (bands at 320 k-points) on 16 vCPUs (AMD EPYC).", "BoltzTraP2, band interpolation and Boltzmann transport, 2 runs (9 atoms, 6 bands): 3 s (42 irreducible k-points) and 4 s (108 irreducible k-points) on 4 vCPUs (AMD EPYC).", "Together these used 13 vCPU-minutes."]}}